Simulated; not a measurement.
{"formula": "La2Ag3InAl4", "space_group": "P-4m2", "property": "electric field gradients and quadrupole couplings", "method": {"name": "r²SCAN", "program": "dft", "known_error": "In our tests on 74 crystals, 83 quadrupole couplings of various elements lay typically 10% from the measured ones, and within 25% four times in five, though small ones can be far off."}, "notes": ["The gradients are for atoms at rest. Vzz is the tensor's principal value of largest size. A coupling is the size of eQVzz/h, for the isotope's tabulated quadrupole moment Q (Stone, IAEA, INDC(NDS)-0833, 2021). A site's number counts its element's sites in the structure's order.", "Spin–orbit coupling is left out, which can move the gradients at and beside In. In our tests it moved some heavy elements' by next to nothing, and Bi's in Bi₂Se₃ by over half."], "caution": "Some of these results are doubtful; see the notes after them.", "structure": {"cell": {"a": 4.457, "c": 10.999}, "sites": [["La", "2g", 0, 0.5, 0.2557], ["Ag", "1a", 0, 0, 0], ["Ag", "2g", 0, 0.5, 0.6253], ["In", "1b", 0.5, 0.5, 0], ["Al", "1c", 0.5, 0.5, 0.5], ["Al", "1d", 0, 0, 0.5], ["Al", "2g", 0, 0.5, 0.8552]], "relaxed_in": "r²SCAN", "starting_structure": "a calculated one from the Alexandria database"}, "values": {"sites": {"La": {"Vzz_1e21_V_per_m2": 6.78, "asymmetry": 0.46, "isotope": "139La", "quadrupole_coupling_size_MHz": 33.8, "highest_NQR_line_MHz": 7.08}, "Ag1": {"Vzz_1e21_V_per_m2": -6.27, "asymmetry": 0.0}, "Ag2": {"Vzz_1e21_V_per_m2": 1.57, "asymmetry": 0.15}, "In": {"Vzz_1e21_V_per_m2": -9.4, "asymmetry": 0.0, "isotope": "115In", "quadrupole_coupling_size_MHz": 176, "highest_NQR_line_MHz": 29.3}, "Al1": {"Vzz_1e21_V_per_m2": -1.31, "asymmetry": 0.0, "Vzz_axis": "along c", "isotope": "27Al", "quadrupole_coupling_size_MHz": 4.64, "highest_NQR_line_MHz": 1.39}, "Al2": {"Vzz_1e21_V_per_m2": -1.09, "asymmetry": 0.0, "Vzz_axis": "along c", "isotope": "27Al", "quadrupole_coupling_size_MHz": 3.85, "highest_NQR_line_MHz": 1.16}, "Al3": {"Vzz_1e21_V_per_m2": 0.16, "asymmetry": 0.15, "Vzz_axis": "at right angles to c", "isotope": "27Al", "quadrupole_coupling_size_MHz": 0.572, "highest_NQR_line_MHz": 0.171}}}, "ground_state": {"method": "r²SCAN", "program": "dft", "energy_above_hull_meV_per_atom": 28, "magnetic_order": "none"}, "notes_on_the_results": {"notes": ["At Al3, a coarser mesh of k-points changes the gradient by 6%.", "By Löwdin's projections, Al1's p orbital along the axis of Vzz holds 0.91 electrons, and the two across it 0.77 each on average; Al2's p orbital along the axis of Vzz holds 0.90 electrons, and the two across it 0.78 each on average; Al3's p orbital along the axis of Vzz holds 0.74 electrons, and the two across it 0.84 each on average. These counts move charge from anions to cations, so they compare only between sites with like neighbours, and to about 0.03 electron. In our tests an imbalance of under 0.2 electron followed the gradient poorly.", "At La, Ag1, Ag2 and In, a coarser mesh of k-points may change the gradient by up to a quarter, or by 0.04 × 10²¹ V/m² where it is small."]}, "run_times": {"this_property": ["r²SCAN single point with electric field gradients (10 atoms, 1,800 k-points): 20 s on 16 vCPUs (AMD EPYC).", "r²SCAN single point with electric field gradients (10 atoms, 784 k-points): 34 s on 4 vCPUs (AMD EPYC).", "r²SCAN single point (10 atoms, 384 k-points): 35 s on 4 vCPUs (AMD EPYC).", "Together these used 9.9 vCPU-minutes."]}}